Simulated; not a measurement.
{"formula": "Er6Cu16Al7", "space_group": "Fm-3m", "property": "optical response and colour of a metal", "method": {"name": "r²SCAN", "program": "our DFT code", "known_error": "In our tests on 21 metals, its reflectance near 633 nm missed the measured one by 4 percentage points in the median, but by 19 to 28 in copper, TiN and AuAl₂, and in an earlier test by 38 in VN."}, "notes": ["The spectrum is that of independent particles, without local fields or spin–orbit coupling. The free electrons' damping isn't calculated, but taken as 0.1 eV. The transitions between bands are smeared by 0.1 eV, and their lifetimes, which would smooth peaks and dips, are left out.", "A reflectance is a flat surface's at normal incidence, and the colour is that of its mirror reflection in daylight. They and ε are means over polarisations. The film is free-standing and has that mean ε, and the sunlight is AM1.5G. The sphere is far smaller than the wavelength, and a value for a range is a mean over photon energy.", "r²SCAN puts the filled d bands of Cu too high, so any transitions from them begin too low, in a true metal by some tenths of an eV. The 4f electrons of Er are held in the core, so every transition from or to them is missing.", "The lowest plasmon is taken as the first energy at which ε₁ rises through zero with an ε₂ under 2, or under 5 if that zero is sharp. The strongest peak of energy loss can lie far higher. Over 8 eV ε₁ often grazes zero, so the plasmon can be many eV wide, and another zero could have counted. Its energy hasn't been tested against measurement.", "The remaining notes are on the crystal's structure and ground state.", "Er is calculated as trivalent, with its 4f electrons held in the core, so their moment and levels are left out. Its PAW file is pslibrary's, regenerated with an added f projector that was set by agreement with VASP."], "values": {"unscreened_plasma_energy_of_free_electrons_eV": 2.38, "lowest_plasmon_eV": 14.85, "interband_onset_eV": null, "reflectance_percent": {"450 nm": 51, "550 nm": 56, "633 nm": 64, "650 nm": 65}, "permittivity_at_633_nm": {"ε1": -9.1, "ε2": 15}, "interband_ε2": {"0.5 eV": 120, "0.75 eV": 78, "1 eV": 55, "1.25 eV": 38, "1.5 eV": 24, "2 eV": 14, "3 eV": 9.8, "5 eV": 7.2}, "plasmonic_quality_−ε1/ε2_at_633_nm": 0.61, "colour_CIELAB": {"L*": 80, "a*": 3, "b*": 6, "C*": 7}, "sunlight_absorbed_by_an_opaque_piece_percent": 35, "daylight_through_a_10_nm_film_percent": 32, "absorption_of_a_small_sphere_in_water_um2_per_um3": {"400 to 700 nm": 22, "700 to 1350 nm": 4.0}, "mean_interband_ε2_from_800_to_2500_nm": 59}, "structure": {"cell": {"a": 12.169}, "sites": [["Er", "24e", 0.2873, 0, 0], ["Cu", "32f", 0.122, 0.122, 0.122], ["Cu", "32f", 0.3267, 0.3267, 0.3267], ["Al", "4a", 0, 0, 0], ["Al", "24d", 0, 0.25, 0.25]], "relaxed_in": "r²SCAN", "starting_structure": "a calculated one from the Materials Project"}, "ground_state": {"method": "r²SCAN", "program": "our DFT code", "energy_above_hull_meV_per_atom": 0, "magnetic_order_without_4f_moments": "none"}, "notes_on_the_results": {"notes": ["The mean ε₁ first rises through zero at 3.44 eV, but with an ε₂ of 9.2 that is too damped to count as a plasmon. The lowest zero that is sharp, or has little loss, is the plasmon at 14.85 eV.", "The mean ε₂ of the transitions between bands is already over 1 at 0.3 eV, the lowest energy that is looked at, so no onset is given. A clear window, in which it stays under 1 just above the plasmon, is looked for only where the plasmon lies under 5 eV.", "The absorption of a small sphere of it in water has no strong, clear peak between 0.5 and 5 eV, but rises to 72 μm² per μm³ by 5 eV. The sphere's plasmon needs ε₁ near −3.5 and a small ε₂."]}, "run_times": {"this_property": ["Our DFT code, r²SCAN single point with independent-particle optics (29 atoms, 5×5×5 k-mesh, 362 bands, k·p interpolation between the k-points): 3.1 min on 4 vCPUs (Intel Xeon 6975P-C)."]}}